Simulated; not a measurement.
{"property": "adsorption energy", "adsorbate": "OH", "adsorbate_name": "hydroxyl radical", "adsorbate_formula": "HO", "surface": "bare TaC(100)", "series": ["Adsorption of OHx on bare TaC(100), changing the number of H", "Adsorption of the radicals CH3, NH2, OH and F on bare TaC(100), changing the element", "Adsorption of OH on the bare (100) faces of cubic nitrides and carbides, changing the compound"], "definition": "The energy of the slab with one adsorbate, less those of the relaxed clean slab and the free adsorbate, so that a negative one means binding. It has no zero-point, thermal or spin–orbit term.", "method": "Plane-wave PAW DFT, with a dipole correction and Gaussian smearing of 0.2 eV, extrapolated to none. r²SCAN+rVV10 relaxed the slabs at a cutoff of 570 eV with a shifted 3×3 mesh, and their energies are single points with a shifted 4×4 mesh. rev-vdW-DF2, vdW-DF2 and RPBE each relaxed the lowest structure and its references again, with no search of its own (so a looser form may be lower in it) and with the slab scaled to its own lattice, at 510 eV (570 for vdW-DF2). The free adsorbate is in a box, at Γ with 0.01 eV of smearing. The DFT code's cutoffs are the middle of a smooth edge, and its single points have its search for lower electronic states. The slab's runs have no spin, and that with the adsorbate was tested for a magnetic state.", "slab": "The slab was cut from the bulk crystal, with 4 atomic layers. The lowest 2 are held at the bulk's places. Its cell has 52 Ta and 52 C, and one adsorbate on one side, which is 0.78 per nm².", "search": "The learned potential PET-MAD with D3 and another learned potential proposed poses from 208 starts and 24 further moves. DFT took a few steps in 6 trials, and went on to relax 3. The search was for the whole molecule, and didn't look for its reactions, whose products may lie much lower. Starts were put in contact, so a barrier may lie between the gas and a structure here.", "known_errors": "Against 5 measured energies of small molecules on RuO₂, IrO₂ and TiN, r²SCAN+rVV10 failed our check. It missed them by 0.47 eV on average (41% of their mean), mostly binding too strongly. The other methods' errors in the energies were 31% in rev-vdW-DF2, 17% in vdW-DF2 and 36% in RPBE. Against the RPA on its own structures, on Cu, Ru, Mo and TiN, r²SCAN+rVV10 bound molecules more strongly by 0.42 eV on average (44%, in 38 cases), and atoms and radicals by 0.45 eV (12%, in 17). rev-vdW-DF2 did so by 21% and 13%. In 70 random cases, two searches that were at least as thorough as this one differed by over 0.05 eV in five (by up to 1.2 eV, or about 50%), and in a sixth only one of them found a minimum with the molecule whole. So a lower structure is missed in a few per cent or more. In 25 cases, 1.3 to 2 times the area moved the energy by 0.02 eV on average (1%), and 0.19 at most. On ten metallic faces two more held layers moved CO's and O's energies by 0.06 eV on average (2%), and by 0.13 at most.", "adsorption_energy_eV": {"r²SCAN+rVV10": -4.12, "rev-vdW-DF2": -4.11, "vdW-DF2": -4.0, "RPBE": -3.66}, "agreement": "The 4 functionals agree on the sign. They span 0.46 eV, or 11% of r²SCAN+rVV10's value.", "in_r²SCAN+rVV10": {"geometry": {"about": "A bond here is a distance within 0.4 Å of the sum of two covalent radii, or 0.3 Å with H.", "binding": "Its O is bonded to 1 Ta of the surface.", "bonds_to_the_surface": {"adsorbate O to surface Ta (which had 5 C among its neighbours)": {"ang": [1.93], "bond_index_ICOBI": [0.96]}}, "height_of_its_lowest_O_over_the_outermost_C_and_Ta_ang": 2.17, "its_most_changed_bonds_free_and_adsorbed_ang": {"O–H": [[0.973, 0.959]]}, "largest_move_in_the_slab_but_for_H_ang": {"Ta": 0.34}, "shortest_distance_to_its_periodic_images_ang": 10.6}, "parts_of_the_energy_eV": {"straining_the_slab": 0.85, "straining_the_adsorbate": 0.01, "joining_the_two_in_those_shapes": -4.98}, "rVV10's_term_within_the_whole_eV": -0.08, "bader_charges_e": {"net_on_the_adsorbate's_atoms": -0.61, "at_its_closest_bonds_before_and_after": {"adsorbate O": [-0.56, -1.2], "surface Ta (which had 5 C among its neighbours)": [1.98, 2.35]}}, "dipole_of_the_free_adsorbate_debye": 1.64, "work_function_clean_and_covered_eV": [3.62, 3.66], "d_band_centre_of_the_clean_site_from_the_fermi_level_eV": {"Ta": 0.38}, "moments_muB": {"free_adsorbate": 1.0, "clean_slab": 0.0, "slab_with_the_adsorbate": 0.0, "of_which_on_the_adsorbate_by_hirshfeld": 0.0}, "vibrations": {"about": "Harmonic and unscaled. The slab is fixed. Modes against the surface are rough, and those under 100 cm⁻¹ aren't listed.", "free_per_cm": [3716], "adsorbed_per_cm": [3864, 610, 496, 187, 159, 149], "change_of_zero_point_energy_on_adsorption_eV": 0.11}, "other_relaxed_structures": [{"binding": "Its O is bonded to 2 Ta of the surface.", "closest_bonds": ["adsorbate O to surface Ta (which had 5 C among its neighbours), 2.31 Å", "adsorbate O to surface Ta (which had 5 C among its neighbours), 2.32 Å"], "energy_from_the_same_zero_eV": -3.24}], "structure": {"about": "In Å, from the slab's nearest atom, with z along the outward normal.", "cell_ang": [[11.354, 0.0, 0.0], [0.0, 11.354, 0.0], [0.0, 0.0, 24.0]], "adsorbate": ["O 0.00 0.00 1.93", "H 0.77 0.15 2.47"], "nearest_atoms_of_the_slab": ["Ta 0.00 0.00 0.00", "C 2.20 0.44 -0.18", "C -2.18 -0.44 -0.18", "C -0.43 2.20 -0.20", "C 0.44 -2.20 -0.20", "Ta 2.63 -1.75 -0.34", "Ta 1.76 2.63 -0.34", "Ta -2.62 1.76 -0.34", "Ta -1.75 -2.63 -0.34", "C 0.00 0.00 -2.38"]}}, "as_the_other_functionals_relaxed_it": {"rev-vdW-DF2": {"lattice_longer_by_percent": 0.2, "bond_from_its_O_to_Ta_ang": 1.94}, "vdW-DF2": {"lattice_longer_by_percent": 2.3, "bond_from_its_O_to_Ta_ang": 1.96}, "RPBE": {"lattice_longer_by_percent": 0.9, "bond_from_its_O_to_Ta_ang": 1.96}}, "orbital_levels_from_the_vacuum_eV": {"about": "An empty level within 1.2 eV of the vacuum is left out.", "r²SCAN+rVV10": {"free_adsorbate": {"highest_filled": -7.69, "lowest_empty": -5.34}}}, "runs_below": "They are those on the slab with its adsorbate, and any that ran out of memory. The references' had like inputs, and are left out with their warnings. The first steps were stopped after six on purpose, which the DFT code can call a failure.", "run_times": ["run in the DFT code that needed more memory, 8 runs: 195 to 709 s each on 8 vCPUs (AMD EPYC, Intel Xeon).", "relaxations with a learned potential, and not DFT (106 atoms): 9 s on one shared H100.", "search for poses with the learned potential PET-MAD-S 1.6.0 and D3 (106 atoms): 499 s on 16 vCPUs (AMD EPYC).", "r²SCAN+rVV10 first steps from several poses in the DFT code, 2 runs (106 atoms): 854 to 2,355 s each on 16 vCPUs (Intel Xeon).", "r²SCAN+rVV10 relaxation (106 atoms): 921 s on 16 vCPUs (Intel Xeon).", "r²SCAN+rVV10 forces at displaced structures, for vibrations, in the DFT code (106 atoms): 1,453 s on 16 vCPUs (AMD EPYC).", "r²SCAN+rVV10 single point (106 atoms): 1,174 s on 32 vCPUs (AMD EPYC).", "r²SCAN+rVV10 single point (106 atoms): 417 s on 16 vCPUs (AMD EPYC).", "run in the DFT code that needed more memory: 706 s on 16 vCPUs (AMD EPYC).", "rev-vdW-DF2 relaxation (106 atoms): 666 s on 8 vCPUs (Intel Xeon).", "rev-vdW-DF2 single point (106 atoms): 202 s on 16 vCPUs (Intel Xeon).", "vdW-DF2 relaxation (106 atoms): 406 s on 16 vCPUs (Intel Xeon).", "vdW-DF2 single point (106 atoms): 555 s on 16 vCPUs (Intel Xeon).", "RPBE relaxation (106 atoms): 792 s on 8 vCPUs (Intel Xeon).", "RPBE single point (106 atoms): 138 s on 16 vCPUs (AMD EPYC)."]}